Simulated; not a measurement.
{"formula": "Cs2HoTmSe4", "space_group": "P2/m", "property": "Bader charges", "method": {"name": "r²SCAN+rVV10, with Bader's analysis of the density", "program": "our DFT code", "known_error": "In our tests on ten compounds of lanthanides with 4f in the core, our DFT code's charge on the lanthanide was 0.03 to 0.08 e higher than VASP's, and no other element's differed by more."}, "notes": ["A Bader charge is not an oxidation state: in a salt it's usually smaller, and in an alloy it also counts how the atoms share the space.", "Our own script averages the atoms' charges, and gives any maximum of the density on a bond between two like atoms of a non-metal or metalloid to those atoms.", "The remaining notes are on the crystal's structure and ground state.", "Ho and Tm are calculated as trivalent, with their 4f electrons held in the core, so those moments and levels are left out. Their PAW files are pslibrary's, regenerated with an added f projector that was set by agreement with VASP.", "Tm's empty 4f level may really lie below the conduction band, and narrow the gap.", "The gap in r²SCAN+rVV10 is usually too narrow, unless a real 4f level lies inside it."], "values": {"mean_charges_e": {"Cs": 0.77, "Ho": 1.91, "Tm": 1.92, "Se": -1.34}, "mean_basin_volumes_Å3": {"Cs": 36.2, "Ho": 16.2, "Tm": 15.4, "Se": 36.4}}, "structure": {"cell": {"a": 7.214, "b": 4.166, "c": 8.643, "beta": 106.15}, "sites": [["Cs", "1a", 0, 0, 0], ["Cs", "1e", 0.5, 0.5, 0], ["Ho", "1f", 0, 0.5, 0.5], ["Tm", "1g", 0.5, 0, 0.5], ["Se", "2m", 0.2304, 0, 0.6854], ["Se", "2n", 0.2736, 0.5, 0.3154]], "relaxed_in": "r²SCAN+rVV10", "starting_structure": "a calculated one from the Alexandria database"}, "ground_state": {"method": "r²SCAN+rVV10", "program": "our DFT code", "energy_above_hull_meV_per_atom": 1, "magnetic_order_without_4f_moments": "none"}, "run_times": {"this_property": ["Our DFT code, r²SCAN+rVV10 single point with Bader charges (8 atoms, 144 k-points): 39 s on 4 vCPUs (Intel Xeon)."]}}